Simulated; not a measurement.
{"formula": "Y5Sc4Pd4", "space_group": "I4/m", "property": "altermagnetism and spin splitting", "method": {"name": "r²SCAN", "program": "dft", "known_error": "Its classing of a given order agreed with a second analysis for all 137 antiferromagnets in our tests, so it is as sure as the calculated order and structure."}, "caution": "The crystal's structure or ground state is in some doubt; see the notes after the results.", "values": {"is_altermagnet": false, "largest_spin_moment_within_a_sphere_μB": 0.13}, "structure": {"cell": {"a": 13.014, "c": 3.708}, "sites": [["Y", "2a", 0, 0, 0], ["Y", "8h", 0.3021, 0.3671, 0], ["Sc", "8h", 0.1227, 0.5742, 0], ["Pd", "8h", 0.0446, 0.2335, 0]], "relaxed_in": "r²SCAN", "starting_structure": "a calculated one from the Alexandria database"}, "ground_state": {"method": "r²SCAN", "program": "dft", "energy_above_hull_meV_per_atom": 57, "magnetic_order": "antiferromagnetic"}, "notes_on_the_results": {"notes": ["In the calculated order, spins are opposed in half of the Sc–Sc pairs at 3.23 Å and in none of the Sc–Y2 pairs at 3.50 Å. An element's sites are numbered as they come in the structure. The real crystal's pattern can be another.", "It isn't an altermagnet, since an inversion takes one spin's atoms to the other's, which makes the two spins' bands the same at every k-point. None of the orders that were searched is one.", "The remaining notes are on the crystal's structure and ground state.", "DFT often gives a metal weak moments that the real one lacks, so this one's may not be real.", "In its magnetic order, a distortion shifts atoms by up to 0.04 Å, which is averaged out in the structure that is given."]}}